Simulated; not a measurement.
{"formula": "MnGeAs2", "space_group": "I-42d", "property": "relaxed structure and ground state", "method": {"name": "AM05", "program": "VASP 6.6.1", "in_general": "The crystal is relaxed with density functional theory in VASP, a plane-wave PAW code, using AM05, a GGA functional, with spin. DFT starts from a learned potential's guess (PET-MAD or PET-OMat) where that lies near the starting structure, and from the starting structure too where the guess goes far. A few collinear magnetic orders are tried wherever a moment survives, and the relaxation keeps the starting symmetry unless such an order lowers it. All this is at 0 K, for perfectly ordered crystals, without zero-point energy, spin–orbit coupling, a Hubbard U or long-range dispersion forces. VASP gives the energies, forces and stresses, and our own optimiser moves the atoms and the cell, with the stress corrected for the finite cutoff."}, "values": {"volume_Å3_per_atom": 22.56, "density_g_per_cm3": 5.1, "formation_energy_eV_per_atom": 0.1, "band_gap_eV": 0.44, "least_direct_gap_eV": 0.67, "magnetic_order": "antiferromagnetic", "net_spin_moment_μB_per_formula_unit": 0.0, "largest_atomic_spin_moment_μB": 3.59}, "structure": {"cell": {"a": 5.743, "c": 10.946}, "sites": [["Mn", "4a", 0, 0, 0], ["Ge", "4b", 0, 0, 0.5], ["As", "8d", 0.251, 0.25, 0.125]], "relaxed_in": "AM05", "starting_structure": "a calculated one from the Alexandria database", "before_relaxation": {"space_group": "I-42d", "cell": {"a": 5.791, "c": 11.388}, "sites": [["Mn", "4a", 0, 0, 0], ["Ge", "4b", 0, 0, 0.5], ["As", "8d", 0.2445, 0.25, 0.125]]}}, "notes_on_the_results": {"notes": ["Relaxed MnGeAs₂: space group I-42d, 8 atoms in the primitive cell, 22.56 Å³ per atom, 5.10 g/cm³", "Neighbours: Mn has 4 As at 2.45 Å [MnAs₄ tetrahedron]. Ge has 4 As at 2.44 Å [GeAs₄ tetrahedron]. As has 2 Ge at 2.44 Å and 2 Mn at 2.45 Å. The shortest Mn–Mn distance is 3.97 Å, Mn–Ge 3.97 Å and Ge–Ge 3.97 Å.", "Formation energy: 0.100 eV per atom, from fcc Mn (space group Fm-3m, not its usual form), Ge (space group Fd-3m) and grey As (space group R-3m).", "Magnetism: antiferromagnetic, with no net moment. Spins are opposed in all of the Mn–Mn pairs at 3.97 Å and in none at 5.74 Å. The spins form alternating (001) layers, 2.7 Å apart. The moments within atomic spheres, whose radii are about 0.4 of each atom's shortest bond and so grow with it, are Mn ±3.59 μB.", "This is the lowest state found from six collinear starts. On the structure relaxed from parallel spins, rougher runs with fewer k-points give the states these energies in meV per Mn, by the share of Mn–Mn pairs that are opposed: this order (all at 3.98 Å and none at 5.69 Å), −129; 3/4 at 3.98 Å and half at 5.69 Å, −100; half at 3.98 Å and none at 5.69 Å, −43; half at 3.98 Å and all at 5.69 Å, −40; parallel, 0. With each relaxed and with the full k-points, this state lies 173 meV per Mn below parallel spins. The list leaves out further states, from −22 up. In the list, the states at −100, −43, −40 and 0 are metals.", "Band gap (AM05): 0.44 eV, indirect, from Γ to the zone-boundary point k = (0, 0, 1). The least direct gap is 0.67 eV, at a point near k = (0, 0, 0.44). Here k is in the reciprocal axes of the conventional cell."]}, "run_times": {"this_calculation": ["The learned potential PET-OMat, first guess at the structure, which DFT may not use (8 atoms): 14 s on 4 vCPUs (AMD EPYC).", "VASP, AM05 single point, 6 runs (8 atoms, spin-polarised): from 57 s (147 k-points, light settings) to 2.3 min (245 k-points) on 16 vCPUs, summing to 8.6 min.", "VASP, AM05 single point, 4 runs (16 atoms, 64 k-points, spin-polarised, light settings): 2.6 to 3.5 min each on 32 vCPUs, summing to 12 min.", "The learned potential PET-OMat, finite-difference Hessian to precondition DFT's relaxation, 2 runs (8 atoms): 8 to 10 s each on 4 vCPUs (AMD EPYC).", "VASP, AM05 relaxation, 2 runs (8 atoms, spin-polarised): 4.0 min (75 k-points, 5 steps) and 12 min (5×5×5 k-mesh, 6 steps) on 16 vCPUs (Intel Xeon).", "VASP, AM05 single point with band energies (8 atoms, 147 k-points, bands at 123 k-points, spin-polarised): 5.4 min on 16 vCPUs (AMD EPYC).", "Together these used 14 vCPU-hours."]}}